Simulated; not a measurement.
{"formula": "YInTe2", "space_group": "Amm2", "property": "electric field gradients and quadrupole couplings", "method": {"name": "r²SCAN+rVV10", "program": "dft", "known_error": "In our tests on 74 crystals, 83 quadrupole couplings of various elements lay typically 10% from the measured ones, and within 25% four times in five, though small ones can be far off."}, "notes": ["The gradients are for atoms at rest. Vzz is the tensor's principal value of largest size. A coupling is the size of eQVzz/h, for the isotope's tabulated quadrupole moment Q (Stone, IAEA, INDC(NDS)-0833, 2021). A site's number counts its element's sites in the structure's order.", "Spin–orbit coupling is left out, which can move the gradients at and beside In and Te. In our tests it moved some heavy elements' by next to nothing, and Bi's in Bi₂Se₃ by over half.", "The remaining notes are on the crystal's structure and ground state.", "The ground state's two gaps alone don't show whether spin–orbit coupling has inverted the bands."], "caution": "The crystal's structure or ground state is in some doubt; see the notes after the results.", "values": {"sites": {"Y": {"Vzz_1e21_V_per_m2": 1.38, "asymmetry": 0.54}, "In": {"Vzz_1e21_V_per_m2": -11.9, "asymmetry": 0.56, "Vzz_axis": "along c (towards a neighbouring Te)", "isotope": "115In", "quadrupole_coupling_size_MHz": 222, "highest_NQR_line_MHz": 36.0}, "Te1": {"Vzz_1e21_V_per_m2": 11.6, "asymmetry": 0.43}, "Te2": {"Vzz_1e21_V_per_m2": 9.76, "asymmetry": 0.43}}}, "structure": {"cell": {"a": 4.494, "b": 4.295, "c": 11.829}, "sites": [["Y", "2a", 0, 0, 0], ["In", "2b", 0.5, 0, 0.19], ["Te", "2a", 0, 0, 0.7074], ["Te", "2b", 0.5, 0, 0.4301]], "relaxed_in": "r²SCAN+rVV10", "starting_structure": "a calculated one from the Alexandria database"}, "ground_state": {"method": "r²SCAN+rVV10", "program": "dft", "energy_above_hull_meV_per_atom": 38, "magnetic_order": "none"}, "notes_on_the_results": {"notes": ["By Löwdin's projections, In's p orbital along the axis of Vzz holds 0.68 electrons, and the two across it 0.55 each on average. These counts move charge from anions to cations, so they compare only between sites with like neighbours, and to about 0.03 electron. In our tests an imbalance of under 0.2 electron followed the gradient poorly.", "The remaining notes are on the crystal's structure and ground state.", "Another structure of this formula, one built by analogy with a form of TlYTe₂, in space group R-3m, lies 19 meV per atom below the crystal.", "In r²SCAN+rVV10, a gap as narrow as this crystal's is often half the real one, or less."]}, "run_times": {"this_property": ["r²SCAN+rVV10 single point with electric field gradients (4 atoms, 420 k-points): 26 s on 4 vCPUs (Intel Xeon).", "r²SCAN+rVV10 single point (4 atoms, 420 k-points): 20 s on 4 vCPUs (Intel Xeon).", "Together these used 3.1 vCPU-minutes."]}}